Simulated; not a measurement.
{"film": "W", "face": "W(110)", "precursor": "WBr5", "co_reactants": ["(CH3)2NNH2"], "about": "A calculated cycle of thermal atomic layer deposition (ALD), in growth on one face of the film itself, so it says nothing of nucleation on another material. Its values are calculated, and use a measurement only where they say so. The precursor and the process may never have been tried, and volatility wasn't calculated. * marks an adsorbed species, (g) a gas and (s) a solid. Formulas show which atoms are joined, and no multiple bonds.", "caveat": "In rev-vdW-DF2's tests of this slab with Cl, CO and an adatom, a finer k-mesh than the energies' moved an energy of adsorption by up to 0.04 eV (2.1%), a wider cell (where the site was the same) by 0.010 eV (0.5%), and more held layers by 0.02 eV (0.8%), where the percentages are of those energies' mean size.", "series": ["Thermal ALD on W(110) with (CH3)2NNH2, in which the metal's precursor changes", "Thermal ALD on W(110) from WBr5, in which the co-reactant changes", "Thermal ALD from WBr5 and (CH3)2NNH2, in which the film or its face changes"], "conditions": "WBr5 at 10 Pa for 2 s, then (CH3)2NNH2 at 100 Pa for 10 s, each followed by 5 s in vacuum.", "method": {"slab": "The slab was cut from the crystal at rev-vdW-DF2's lattice (a = 3.172 Å), and is 6.7 Å thick, with its lowest 50% of atoms held.", "dft": "Plane-wave PAW DFT in our DFT code. Each adsorbed fragment and each step was calculated alone on a slab about 11 to 14 Å wide. Learned potentials proposed poses and paths, and rev-vdW-DF2 gave the structures and the adsorbates' harmonic vibrations. r²SCAN+rVV10, optB88-vdW and RPBE are single points on those. optB88-vdW is close kin to rev-vdW-DF2, so their agreement shows little. RPBE has no dispersion, and can leave a molecule unbound on those structures, which acts as a false barrier to its landing, so its kinetics means little for bulky precursors.", "network": "The steps were listed by rule: the loss of each ligand, the scissions of small fragments, chosen transfers of H and of ligands, and the ways to volatile products. A step outside that list may be faster. A metal complex or silane that any of our cycles doses is taken only in the pose in which it lands, even where a step makes it on the face. Some have a form that is lower by 0.2 to about 2 eV, so such a step can be far too slow. A larger ligand breaks down only by the one or two routes that a rough search with the learned potential PET-MAD found easiest, and takes H in one order. That choice matters: for one Ru precursor, adding other cycles' carbon fragments cut the growth 7 to 600 times, and the precursor's own deposition thousands of times.", "rates": "Harmonic transition-state theory, on the adsorbates' own modes less a saddle's lowest, with those under 50 cm⁻¹ raised to that, and ideal gases with their full entropy. There's no tunnelling, and equivalent paths count once. Diffusion and a molecule's landing in its adsorbed state are assumed to have no barrier. An atom joins or leaves a solid, with no barrier, as a bare adatom. On a flat face a lone one usually lies well above the solid, so the last ligand may leave more easily at a real step or island. A metal atom can also do so with one of the face's O, as at a kink, and in a further run with one halogen. Either can give etching, which may or may not be real. Where DFT's layers of a compound film's own elements, or of Al or Zn, gather into islands, atoms also pass straight between those and the solids, which can speed etching as well as growth, though a step's values are a lone adatom's. Other atoms first have to leave theirs.", "simulation": "Our own mean-field rate equations, with 15 sites a nm² and nothing fitted to measurements, ran from the clean face for up to 100 cycles. Residues can go on building up for thousands, so even a growth that isn't marked as still changing may later fall, or stop. By-products never return, one with a metal, Si or B but no C or H leaves no faster than its vapour pressure in that functional allows (where it isn't also a reactant, and the calculated solids and 100 Pa of O2 can make it up; RPBE's is often many powers of ten above the others', and can give false etching), and the face keeps its structure. In a cycle, residues stay on top and block the face, and a solid that their chemical potentials favour is only noted. The precursor was also run by itself, on the steps that all its cycles on this face share, and once more with its metal's carbides, nitrides, oxides and phosphides free to grow and one atomic layer of the film within reach. Any carbon of its own can also become graphite, with no barrier, in a third such run, and in no other. In those three its own O, and its N except on a nitride, are crowded as its other fragments are. No other solid has a surface of its own, so the model can miss the growth of an oxide that ends a real window. The cycles ended sooner only where they repeated exactly, or were very slow to integrate. Any others are marked as still changing if their deposit varied by over 5% plus 0.005 atoms a nm² in the last 30, unless they swing. A swing's mean can depend on the time steps. Bare foreign adatoms that are under 1e-20 a site name no solid, unless the face also holds islands of them, or bare carbon chains. A gas whose solids weren't calculated is assumed to have another halide's vapour pressure: WBr3 takes WCl3's and WBr4 takes WCl4's. In rev-vdW-DF2 at 300 °C, 37 pairs of one metal's like chlorides, bromides and iodides, of which at least one was under 100 Pa, differed by a mean 0.8 powers of ten (6% of the free energy of vaporisation), and Mo's and Rh's fluorides by up to 4.", "crowding": "A fragment's binding weakens as in DFT's layers of it, or of one with the same two or more atoms other than H, and steeply beyond the densest, which a small cell can make too sharp for a large ligand. Any other, and NH3, is raised by the layer's spreading pressure times its van der Waals footprint, and if it's volatile by at most its binding. Any attraction in DFT's layers is left out, unless single atoms gather into islands. A gas with a calculated vapour pressure counts as volatile above 1e-4 Pa, a sharp switch that can itself start or stop the growth. Only this cycle's own layers lend their curves, so another cycle on this face may crowd the same fragment differently. A molecule that may lie on top of the layer takes almost no room, so one that evaporates slowly can pile up past a layer. A metal complex's saddle is raised as its reactants are, and any other by the mean of its two sides. There are no hydrogen bonds between unlike species, so NH3 and H2O are hindered too much. In 5678 of our rev-vdW-DF2 calculations of a fragment or a saddle in a layer of another, made after this rule was chosen, the mean rise was 0.52 eV, and 0.80 eV by this rule, whose mean error was 0.50 eV (77% of the rises' mean size). 40% of those layers were of O, CO, Cl or F, and 75% on pure metals. A full layer can jam, since a step's products need their whole size in it, which can give a false lack of growth. Growth can be very sensitive to those sizes: making one residue 7% smaller cut one cycle's a hundredfold, and giving fragments that differ only in H their own sizes, in place of one, moved some onsets by over 200 K, in several functionals alike. The model also assumes that H crowds only H, that bare metal atoms crowd only each other, that a co-reactant's own O, N, halogen, Si, B, Al or Zn species crowd only each other (but for O beside a halide or oxide precursor), and that all the rest crowd each other. In DFT's layers those groups do crowd each other. The assumption stands in for a real layer's defects and for reactions on top of it, so the groups' amounts can add up to more than a real face holds. One further run has a single group. Where a layer was calculated in two cells, and its lone fragment binds more strongly in the wider one than in the narrower, that gain is left out, as is any smaller repulsion."}, "checks_against_measurements": ["This model missed our pass mark against published processes (70% of each outcome right, and temperatures within 50 K, better than guessing their median and 75% in order). So did an earlier version, whose cases guided its changes. It ran at its own doses, on flat faces, and is fitted to no case, but wasn't built blind to any. Growth counted, self-limited or not, at any temperature that the paper tried, unless one foreign solid stayed favoured. The figures are rev-vdW-DF2's. Its new cases are too few for a pass. Of 6 processes that grew the metal, it grew it in 3, but all of those are just old cases with one more dose. In 6 that grew an oxide or a nitride, it grew no metal, but nothing else either. For 7 precursors, its temperatures of decomposition were a mean 219 K from the published ones (42% of the absolute temperature; +162 K with its sign), or 120 K (23%; +40 K) if their carbon can become graphite, against 85 K for guessing their median. Many of the published ones are only upper bounds, and one is disputed. On the old cases, which are no test of the changes, it grew the metal in 19 of the 24 that did (RPBE in 4, and rev-vdW-DF2 in 2 if every adsorbate crowds every other), and wrongly in 3 of the 11 that didn't. It was off by 78 K (16%; +58 K) in 18 lowest reported temperatures of growth, against 47 K for guessing, and by 267 K (50%; +255 K) in 8 of decomposition, or 126 K (24%; +37 K) with graphite, against 86 K. Temperatures outside 50 to 650 °C count as those ends, and without graphite 9 of the 15 precursors didn't decompose below 650 °C. Most of the processes that grew the metal burn the ligands of Ru, Rh or Ir, and none confirms the model's growth from a chloride, or of a silicide or an aluminide.", "The model also missed our pass mark on published processes for Co, Cu, Ni, Pt, W and four nitrides, with no silicide or aluminide among them. They were listed beforehand, but the model was then changed after runs on closely related cycles, and a few weren't calculated. In rev-vdW-DF2 it grew the metal in 13 of 15 that did (7 if every adsorbate crowds every other, and 4 in RPBE), though two of those were only a Cu precursor's own decomposition. The count stayed at 13 until more of nitrogen's steps were added, which made it 14, but that came after these results had been seen, so the gain is no test. It grew the metal in just 2 of 12 more that had been set aside as poorer tests. It grew a conducting nitride in 2 of 10 that did, and only from 450 °C. Of 28 that gave an oxide, another nitride or nothing, it wrongly grew the conductor in 11 (4 with that crowding), and nothing in 14. With O₂ or O₃ as the only co-reactant, all 12 processes of Co, Cu, Ni and W really gave oxides, but it gave the metal in 7. It was off by a mean 122 K (23% of the absolute temperature; +89 K with its sign) in 11 lowest reported temperatures of growth, most of all on the nitrides, against 79 K for guessing their median. In 11 temperatures of decomposition, many only bounds and none on Cu or Ni, it was off by 264 K (51%; +264 K), or 135 K (26%; +84 K) with graphite, against 66 K. Those figures count as 650 °C the 2 that didn't grow below that, and the 7 that didn't decompose (1 with graphite).", "Against the tabulated enthalpies of 26 whole reactions of 12 precursors (halides, carbonyls and RuO₄), for each molecule of precursor, the mean absolute error was 1.57 eV (47% of the mean size) in rev-vdW-DF2, 1.59 (47%) in r²SCAN+rVV10, 1.94 (57%) in optB88-vdW and 1.76 (52%) in RPBE. Every one was too far uphill in every method, so the methods' spread doesn't show this error. VASP repeated three of them in all but RPBE, and was a further 0.05 to 0.36 eV uphill (2% to 13% of the error). In rev-vdW-DF2, 93 differences between them of over 0.3 eV (5.1 on average) were 15% off, and 95% had the right sign. So rev-vdW-DF2 missed our pass mark (0.5 eV and 15%). For 3 that burn two precursors' ligands, the mean absolute error was 5.53 eV (8.9% of the mean size) in rev-vdW-DF2, 4.46 (7.1%) in r²SCAN+rVV10, 5.67 (9.1%) in optB88-vdW and 4.88 (7.8%) in RPBE. So rev-vdW-DF2 missed our pass mark (the same).", "Against 15 barriers of small molecules on Ru, Rh, Ir and NiAl, derived from measurements (three are those of functionals that match molecular beams, one of them RPBE), the mean absolute error was 0.41 eV (46% of the mean size) in rev-vdW-DF2, 0.50 (55%) in r²SCAN+rVV10, 0.35 (39%) in optB88-vdW and 0.16 (18%) in RPBE. On average rev-vdW-DF2 put the 7 from the gas 0.56 eV (77%) too low, the 5 splittings on the surface 0.29 eV (31%) too low and the 3 recombinations 0.28 eV (22%) too high. In rev-vdW-DF2, 29 differences between them of over 0.2 eV (0.87 on average) were 58% off, and 86% had the right sign. So rev-vdW-DF2 missed our pass mark (0.2 eV and 25%, with differences under 50% off and 85% right in sign). RPBE met it. Trends between faces are barely tested. No measured case had a halogen, a precursor or a large ligand, or was on Mo or a silicide.", "Against 9 binding energies of H, O and small molecules on Ru, Rh and Ir, derived from measurements, the mean absolute error was 0.33 eV (29% of the mean size) in rev-vdW-DF2, 0.49 (43%) in r²SCAN+rVV10, 0.33 (29%) in optB88-vdW and 0.29 (25%) in RPBE. In rev-vdW-DF2, all of them were too strong. RPBE's error is mostly that of NH₃ and two alkanes, which it binds too weakly or not at all. In rev-vdW-DF2, 7 differences between them of over 0.2 eV (0.61 on average) were 25% off, and 100% had the right sign. So rev-vdW-DF2 missed our pass mark (0.2 eV and 25%, with differences under 50% off and 85% right in sign). Trends between faces are barely tested. No measured case had a halogen, a precursor or a large ligand, or was on Mo or a compound."], "this_network": {"fragments": 56, "steps": {"with a saddle": 88, "with an estimated top": 3, "dropped, since a fragment of theirs falls apart by itself": 3}, "layers": 12}, "how_steps_are_given": "Each functional's list is the reaction energy and the barrier (electronic, in eV), and log10 of the rate constant per second at 200, 300 and 400 °C. All are for the bare face, and count from reactants that lie apart, so crowding changes them. A rate is the constant times each reactant's coverage, and a landing's is for one site at its dose's pressure. The bonds and the prefactor are rev-vdW-DF2's, and the prefactor goes with the electronic barrier at 300 °C. The lists of fastest steps rank only scissions, chosen transfers and desorption, and not additions or most other reverse steps, which may be faster.", "cycle": {"simulation": "rev-vdW-DF2's at 400 °C", "outcome": "no growth of W, with solid WC favoured", "route": "A closed route for one unit of film, which doesn't run at any useful rate. It's pieced together from the commonest steps in any of that simulation's cycles, with a preference for taking up a co-reactant and for ordinary by-products.", "net": {"reaction": "WBr5(g) + 5/3 (CH3)2NNH2(g) → W(s) + 5/3 CH3NCH2(g) + 5/6 N2(g) + 5 HBr(g)", "electronic energy, and free energy at 200, 300 and 400 °C with each gas at 1 bar, in eV": {"rev-vdW-DF2": [1.84, -2.16, -2.84, -3.52], "r²SCAN+rVV10": [2.22, -1.79, -2.47, -3.15], "optB88-vdW": [2.04, -1.97, -2.65, -3.33], "RPBE": [1.11, -2.9, -3.58, -4.26]}, "agreement": "The functionals agree on the sign at 300 °C, where they differ by up to 1.11 eV, or 38% of its mean size.", "by_other_methods": {"about": "Enthalpy at 298 K, partly from measurement. The gases and the solid's free atoms are in each method, in Gaussians, with rev-vdW-DF2's vibrations. The atoms condense by their elements' measured enthalpies of sublimation (CRC Handbook, 2000), and a compound forms from its elements in rev-vdW-DF2. It has no spin–orbit coupling, whose lowering of a heavy atom would put deposition further downhill. No rate or simulation uses it. Against the tabulated enthalpies of 12 reductions of gaseous halides and oxides by H₂, the mean absolute error was 0.46 eV (20% of the mean size) in ωB97M-V, 0.55 (23%) in ωB97M(2) and 0.35 (15%) in CCSD(T). So ωB97M-V missed our pass mark (0.5 eV and 15%). On the 26 reactions by which the slabs' methods were checked, the mean absolute error was 0.72 eV (21% of the mean size) in ωB97M-V, 0.85 (25%) in ωB97M(2) and 0.32 (9.4%) in CCSD(T). On the 3 that burn ligands, the mean absolute error was 1.68 eV (2.7% of the mean size) in ωB97M-V, 1.68 (2.7%) in ωB97M(2) and 0.32 (2.1%) in CCSD(T) (on the 1 that gave a value). No scored case had Rh or Ir.", "enthalpy_at_25_°C_eV": {"CCSD(T)": 0.18, "ωB97M-V": 0.05, "ωB97M(2)": 0.78}}}, "doses": [{"dose": "WBr5", "sum": "WBr5(g) → W(s) + 5 Br*", "steps": [{"step": "WBr5(g) → WBr5*", "rev-vdW-DF2": [-6.15, 0.0, 3.5, 3.5, 3.4], "r²SCAN+rVV10": [-6.75, 0.0, 3.5, 3.5, 3.4], "optB88-vdW": [-5.93, 0.0, 3.5, 3.5, 3.4], "RPBE": [-3.9, 0.0, 3.5, 3.5, 3.4]}, {"step": "WBr5* → WBr2* + 3 Br*, with no saddle by assumption", "note": "Many starts of WBr5* fell apart as they relaxed on the learned potential PET-MAD, so the simulation lets it split and rejoin with no saddle, beside any path that has one. DFT didn't test that.", "reaction_energy_eV": {"rev-vdW-DF2": -2.55, "r²SCAN+rVV10": -2.72, "optB88-vdW": -2.51, "RPBE": -2.64}}, {"step": "WBr2* → WBr* + Br*", "rev-vdW-DF2": [0.02, 0.46, 7.9, 8.7, 9.3], "r²SCAN+rVV10": [-0.11, 0.44, 8.1, 8.9, 9.5], "optB88-vdW": [0.03, 0.49, 7.5, 8.4, 9.1], "RPBE": [-0.17, 0.55, 7.0, 8.0, 8.7], "bonds_at_the_saddle": "W–Br 2.93 Å", "log10_prefactor": 12.8}, {"step": "WBr* → W* + Br*", "rev-vdW-DF2": [-0.19, 0.23, 10.0, 10.4, 10.7], "r²SCAN+rVV10": [-0.2, 0.29, 9.4, 9.9, 10.3], "optB88-vdW": [-0.12, 0.26, 9.7, 10.2, 10.5], "RPBE": [0.14, 0.54, 6.8, 7.7, 8.4], "bonds_at_the_saddle": "W–Br 2.94 Å", "log10_prefactor": 12.5}, {"step": "W* → W(s)", "reaction_energy_eV": {"rev-vdW-DF2": -1.3, "r²SCAN+rVV10": -1.36, "optB88-vdW": -1.22, "RPBE": -1.2}}]}, {"dose": "(CH3)2NNH2", "sum": "5/3 (CH3)2NNH2(g) + 5 Br* → 5/3 CH3NCH2(g) + 5/6 N2(g) + 5 HBr(g)", "steps": [{"step": "(CH3)2NNH2(g) → (CH3)2NNH2*", "times": "5/3", "rev-vdW-DF2": [-1.88, 0.0, 5.0, 5.0, 4.9], "r²SCAN+rVV10": [-2.13, 0.0, 5.0, 5.0, 4.9], "optB88-vdW": [-1.88, 0.0, 5.0, 5.0, 4.9], "RPBE": [-0.72, 0.0, 5.0, 5.0, 4.9]}, {"step": "(CH3)2NNH2* → N(CH3)2* + NH2*", "times": "5/3", "rev-vdW-DF2": [-2.38, 0.29, 11.0, 11.4, 11.7], "r²SCAN+rVV10": [-2.5, 0.4, 9.8, 10.5, 10.9], "optB88-vdW": [-2.4, 0.25, 11.4, 11.8, 12.0], "RPBE": [-2.28, 0.3, 10.9, 11.3, 11.7], "bonds_at_the_saddle": "N–N 1.83 Å", "log10_prefactor": 14.0}, {"step": "N(CH3)2* → CH3NCH2* + H*", "times": "5/3", "rev-vdW-DF2": [-0.93, 0.49, 8.7, 9.4, 9.9], "r²SCAN+rVV10": [-1.16, 0.49, 8.6, 9.3, 9.8], "optB88-vdW": [-0.8, 0.57, 7.8, 8.7, 9.3], "RPBE": [-0.86, 0.54, 8.1, 8.9, 9.5], "bonds_at_the_saddle": "C–H 1.47 Å", "log10_prefactor": 13.7}, {"step": "CH3NCH2* → CH3NCH2(g)", "times": "5/3", "rev-vdW-DF2": [2.82, 2.82, -11.9, -6.8, -3.1], "r²SCAN+rVV10": [3.19, 3.19, -15.8, -9.9, -5.9], "optB88-vdW": [2.71, 2.71, -10.7, -5.8, -2.3], "RPBE": [1.78, 1.78, -0.8, 2.4, 4.7], "log10_prefactor": 18.1}, {"step": "NH2* → NH* + H*", "times": "5/3", "rev-vdW-DF2": [-0.98, 0.58, 9.0, 9.8, 10.3], "r²SCAN+rVV10": [-1.17, 0.51, 9.7, 10.3, 10.8], "optB88-vdW": [-0.92, 0.66, 8.1, 9.0, 9.7], "RPBE": [-0.89, 0.66, 8.2, 9.1, 9.7], "bonds_at_the_saddle": "N–H 1.23 Å", "log10_prefactor": 14.8}, {"step": "NH* → H* + N*", "times": "5/3", "rev-vdW-DF2": [-0.22, 1.24, 1.7, 3.7, 5.2], "r²SCAN+rVV10": [-0.34, 1.28, 1.3, 3.4, 4.9], "optB88-vdW": [-0.2, 1.29, 1.2, 3.3, 4.8], "RPBE": [-0.24, 1.24, 1.7, 3.7, 5.2], "bonds_at_the_saddle": "N–H 1.36 Å", "log10_prefactor": 14.7}, {"step": "Br* + H* → HBr*", "times": "5", "rev-vdW-DF2": [2.5, 2.52, -13.0, -8.4, -5.1], "r²SCAN+rVV10": [2.79, 2.8, -16.0, -10.8, -7.1], "optB88-vdW": [2.44, 2.51, -12.9, -8.2, -5.0], "RPBE": [2.34, 2.49, -12.7, -8.1, -4.8], "bonds_at_the_saddle": "Br–H 1.53 Å", "log10_prefactor": 13.8}, {"step": "HBr* → HBr(g)", "times": "5", "rev-vdW-DF2": [0.45, 0.45, 10.1, 10.8, 11.3], "r²SCAN+rVV10": [0.53, 0.53, 9.3, 10.1, 10.7], "optB88-vdW": [0.45, 0.45, 10.0, 10.7, 11.2], "RPBE": [0.0, 0.0, 13.0, 13.1, 13.1], "log10_prefactor": 14.7}, {"step": "2 N* → N2*", "times": "5/6", "rev-vdW-DF2": [2.17, 2.52, -13.3, -8.6, -5.3], "r²SCAN+rVV10": [2.31, 2.74, -15.6, -10.6, -7.0], "optB88-vdW": [2.24, 2.54, -13.4, -8.8, -5.5], "RPBE": [2.15, 2.49, -12.9, -8.3, -5.1], "bonds_at_the_saddle": "N–N 1.79 Å", "log10_prefactor": 13.5}, {"step": "N2* → N2(g)", "times": "5/6", "rev-vdW-DF2": [1.7, 1.7, -1.6, 1.5, 3.6], "r²SCAN+rVV10": [2.02, 2.02, -5.1, -1.4, 1.2], "optB88-vdW": [1.55, 1.55, 0.0, 2.8, 4.8], "RPBE": [0.9, 0.9, 6.9, 8.5, 9.7], "log10_prefactor": 16.4}]}]}, "competing_reactions": {"fastest_steps_of_each_reactant_and_ligand": {"WBr5*": [{"step": "WBr5* → WBr2* + 3 Br*, with no saddle by assumption", "values": "as above"}, {"step": "WBr5* → WBr4* + Br*", "note": "In DFT further bonds parted beyond its top.", "rev-vdW-DF2": [-1.13, 0.02, 12.1, 12.1, 12.1], "r²SCAN+rVV10": [-1.24, 0.02, 12.1, 12.1, 12.1], "optB88-vdW": [-1.11, 0.03, 12.0, 12.0, 12.1], "RPBE": [-1.01, 0.05, 11.8, 11.9, 12.0], "bonds_at_the_saddle": "W–Br 2.79 Å", "log10_prefactor": 12.3}, {"step": "WBr5* → WBr5(g)", "rev-vdW-DF2": [6.15, 6.15, -46.5, -35.2, -27.4], "r²SCAN+rVV10": [6.75, 6.75, -52.9, -40.5, -31.9], "optB88-vdW": [5.93, 5.93, -44.2, -33.3, -25.8], "RPBE": [3.9, 3.9, -22.5, -15.5, -10.6], "log10_prefactor": 18.8}], "(CH3)2NNH2*": [{"step": "(CH3)2NNH2* → N(CH3)2* + NH2*", "values": "as above"}, {"step": "(CH3)2NNH2* → CH3N(CH2)NH2* + H*", "rev-vdW-DF2": [-0.87, 0.47, 8.9, 9.5, 9.9], "r²SCAN+rVV10": [-1.06, 0.46, 9.0, 9.6, 10.0], "optB88-vdW": [-0.75, 0.57, 7.8, 8.6, 9.2], "RPBE": [-0.69, 0.59, 7.5, 8.4, 9.0], "bonds_at_the_saddle": "C–H 1.41 Å", "log10_prefactor": 13.6}, {"step": "(CH3)2NNH2* → (CH3)2NNH2(g)", "rev-vdW-DF2": [1.88, 1.88, -1.2, 2.1, 4.4], "r²SCAN+rVV10": [2.13, 2.13, -3.8, -0.1, 2.5], "optB88-vdW": [1.88, 1.88, -1.2, 2.1, 4.4], "RPBE": [0.72, 0.72, 11.2, 12.3, 13.1], "log10_prefactor": 18.7}]}, "the_precursor_alone": {"about": "One dose and purge of the precursor on the clean face at 400 °C, in rev-vdW-DF2's simulation.", "gases_given_off_less_taken_up_per_nm2": {"WBr5(g)": -1800, "WBr4(g)": 1800, "Br2(g)": 890, "Br(g)": 0.23}, "left_on_each_nm2": {"Br*": 8.7}, "doubt": "For its gases to leave at 400 °C, the model's crowding has to weaken their binding: WBr4's by at least 3.2 eV, Br2's by at least 3.0 eV and Br's by at least 1.8 eV. On a real face they may stay, or react in another way.", "one_of_its_routes": "WBr5(g) → WBr4(g) + 1/2 Br2(g)", "steps": [{"step": "WBr5(g) → WBr5*", "values": "as above"}, {"step": "WBr5* → WBr4* + Br*", "values": "as above"}, {"step": "WBr4* → WBr4(g)", "rev-vdW-DF2": [5.88, 5.88, -43.3, -32.6, -25.1], "r²SCAN+rVV10": [6.17, 6.17, -46.4, -35.1, -27.2], "optB88-vdW": [5.68, 5.68, -41.2, -30.8, -23.6], "RPBE": [3.65, 3.65, -19.6, -13.0, -8.4], "log10_prefactor": 19.1}, {"step": "2 Br* → Br2(g)", "times": "1/2", "note": "No minimum was found for Br2*, whose pieces stand for it.", "rev-vdW-DF2": [5.32, 5.32, -40.1, -30.3, -23.5], "r²SCAN+rVV10": [5.9, 5.9, -46.3, -35.5, -27.9], "optB88-vdW": [5.25, 5.25, -39.3, -29.7, -23.0], "RPBE": [4.37, 4.37, -29.9, -22.0, -16.4], "log10_prefactor": 16.4}]}, "by_thermodynamics": {"about": "Each reactant's most favourable overall reaction by itself or with the film, whatever its rate, among the calculated solids and this network's gases, by rev-vdW-DF2's free energy at 300 °C.", "WBr5": "none", "(CH3)2NNH2": {"reaction": "6 W(s) + (CH3)2NNH2(g) → 2 W2N(s) + 2 WC(s) + 4 H2(g)", "electronic energy, and free energy at 200, 300 and 400 °C with each gas at 1 bar, in eV": {"rev-vdW-DF2": [-2.21, -4.57, -4.87, -5.18], "r²SCAN+rVV10": [-1.81, -4.17, -4.48, -4.78], "optB88-vdW": [-2.28, -4.64, -4.94, -5.25], "RPBE": [-0.41, -2.77, -3.07, -3.38]}, "agreement": "The functionals agree on the sign at 300 °C, where they differ by up to 1.87 eV, or 43% of its mean size."}}, "decomposition_in_the_gas": {"method": "Single points in Gaussian bases in our DFT code, on PBE0-D3(BJ) structures, for the single steps that a search with the learned potential OrbMol-v2 found likeliest. Saddles have transition-state theory's rates, and bonds that break without one a ceiling, from rejoining at every collision. The rates are for 10 Pa of the vapour in 100 Pa of N2, and are forward ones alone, so less is lost where the products rejoin. Surfaces, chains and routes of several steps aren't counted, and can be far faster. Against 5 measured rates of silanes' and aluminium alkyls' eliminations at high pressure, the rates were off by a mean factor of 18.1 in ωB97M-V, 19.8 in PBE0-D3(BJ) and 86.0 in r²SCAN-D4. As free-energy barriers, in ωB97M-V, 8 differences between them of over 0.2 eV (0.68 on average) were 29% off, and 100% had the right sign. So ωB97M-V missed our pass mark (tenfold, with differences under 50% off and 85% right in sign). No transition metal's rate was checked, nor the slowing at low pressure. These rates aren't in the simulation.", "WBr5": {"fastest_at_400_°C": "WBr5 → WBr4 + Br", "log10 of a ceiling on the calculated channels' forward rate per second at 200, 300 and 400 °C": {"ωB97M-V": [-2.6, 0.2, 1.9], "PBE0-D3(BJ)": [-5.3, -1.8, 0.4], "r²SCAN-D4": [-6.3, -2.6, -0.2], "ωB97M(2)": [-5.9, -2.2, 0.1], "CCSD(T)": [-4.8, -1.4, 0.7]}}, "(CH3)2NNH2": {"fastest_at_400_°C": "(CH3)2NNH2 → N(CH3)2 + NH2", "log10 of a ceiling on the calculated channels' forward rate per second at 200, 300 and 400 °C": {"ωB97M-V": [-9.6, -4.9, -1.7], "PBE0-D3(BJ)": [-8.5, -4.0, -1.1], "r²SCAN-D4": [-6.3, -2.5, 0.1], "ωB97M(2)": [-10.2, -5.3, -2.0], "CCSD(T)": [-9.4, -4.7, -1.6]}}}}, "simulated_growth": {"about": "Simulated every 25 °C. Growth is the metal's atoms a nm² in the last cycle, and counts from 0.15. It's unlimited, as in chemical vapour deposition, if it's over 30 or if a dose of the precursor by itself still deposits over a quarter as much after 200 to 1,900 s of it, on the shared steps, which lack any traps or routes that this cycle's add. That deposit may then still be changing, by tenfold or more. What one reactant deposits otherwise is named at about that share, and etching is a net loss of the metal. Such rates assume an endless supply of gas. Self-limited growth needn't be saturated, since the cycle may clear the residues that stop a reactant by itself. A window is where growth is self-limited, the metal's share of the deposit is within 9 at.% of the film's, the precursor doesn't go on depositing with its residues, and no foreign solid is named. One is named only if it's favoured at the end of every dose (in unlimited growth, of the precursor's), among the elements and the incomplete set of compounds, nearly all binary, that were calculated. The face also has to hold over one atom a nm² of each of its foreign elements, even if only in whole ligands, so a solid may be favoured within a window too. Of several, the one that gains most for each of its atoms is named, though another may be more stable. All four functionals put every checked deposition from a halide, a carbonyl or RuO4 too far uphill, by about half of its enthalpy's mean size, so a lack of growth, or etching, may be false even where they agree.", "doubt": "WBr4 (which is assumed to be as volatile as WCl4) leaves as fast as its vapour pressure in the model allows at 150 °C in rev-vdW-DF2; 200 °C in optB88-vdW. That rate is an upper bound, and the pressure can be several powers of ten off, so any etching, onset or end of growth there is unsure. Up to 400 °C the film is etched as WBr4 (which is assumed to be as volatile as WCl4) in only some functionals (375 to 400 °C in RPBE), so that may be their error.", "rev-vdW-DF2": {"outcomes": {"50 to 200 °C": "no growth of W", "225 to 300 °C": "no growth of W, with solid C favoured", "325 to 400 °C": "no growth of W, with solid WC favoured", "425 to 650 °C": "no growth of W, with solid C favoured"}, "°C": [100, 150, 200, 250, 300, 350, 400], "W in a cycle": [0, 0, 0, 0, 0, 0, 0], "W from the precursor alone": [0, 0, 0, 0, 0, 0, 0], "at_400_°C_where_the_cycles_give_no_growth": {"left_on_each_nm2": {"N*": 7.4, "C2*": 6.5, "Br*": 0.65}, "most_limiting_step": "None was confirmed. Making Br* → Br(g) ten times faster both ways raises the growth a few cycles later from -1.1e-05 to 3.3e-05, the most of 29 tried that pile up no residue, but that gain fades. Over the last 20 of 200 more cycles the mean growth is about 0 with that haste, and about 0 without. No other step was followed so long."}}, "r²SCAN+rVV10": {"outcomes": {"50 to 275 °C": "no growth of W", "300 to 350 °C": "no growth of W, with solid C favoured", "375 to 475 °C": "no growth of W, with solid WC favoured", "500 to 650 °C": "no growth of W, with solid C favoured"}, "°C": [100, 150, 200, 250, 300, 350, 400], "W in a cycle": [0, 0, 0, 0, 0, 0, 0], "W from the precursor alone": [0, 0, 0, 0, 0, 0, 0], "at_400_°C_where_the_cycles_give_no_growth": {"left_on_each_nm2": {"N*": 7.7, "C2*": 3.9, "Br*": 3.9}}}, "optB88-vdW": {"outcomes": {"50 to 100 °C": "no growth of W", "125 to 175 °C": "no growth of W, with solid C favoured", "200 °C": "no growth of W", "225 to 650 °C": "no growth of W, with solid C favoured"}, "°C": [100, 150, 200, 250, 300, 350, 400], "W in a cycle": [0, 0, 0, 0, 0, 0, 0], "W from the precursor alone": [0, 0, 0, 0, 0, 0, -0.069], "at_400_°C_where_the_cycles_give_no_growth": {"left_on_each_nm2": {"N*": 7.2, "C2*": 7.0}}}, "RPBE": {"outcomes": {"50 to 275 °C": "no growth of W", "300 to 350 °C": "no growth of W, with solid WC favoured", "375 to 525 °C": "etching, with solid WC favoured", "550 °C": "self-limited growth, with solid WC favoured", "575 to 650 °C": "no growth of W, with solid C favoured"}, "°C": [100, 150, 200, 250, 300, 350, 400], "W in a cycle": [0, 0, 0, -0.0076, -0.032, -0.1, -0.83], "W from the precursor alone": [0, 0, 0, 0, -0.015, -0.1, -1.5], "still_changing_in_the_last_cycle": "425 to 625 °C", "at_350_°C_where_the_cycles_give_no_growth": {"left_on_each_nm2": {"N*": 5.4, "Br*": 4.7, "C2*": 1.8}}}, "rev-vdW-DF2, if every adsorbate crowds every other": {"50 to 425 °C": "no growth of W", "450 °C": "unlimited growth, with solid C favoured", "475 to 650 °C": "no growth of W, with solid WC favoured"}, "rev-vdW-DF2, if a metal atom can join or leave the film with one halogen, as at a kink": {"50 to 200 °C": "no growth of W", "225 to 300 °C": "no growth of W, with solid C favoured", "325 to 375 °C": "no growth of W, with solid WC favoured", "400 to 650 °C": "no growth of W, with solid C favoured"}}, "one_simulated_cycle": {"about": "Cycle 100 of rev-vdW-DF2's simulation at 400 °C, on each nm². Only the largest amounts are given.", "doses": [{"dose": "WBr5", "gases_given_off_less_taken_up": {"WBr5(g)": -1300, "WBr4(g)": 1300, "Br2(g)": 630, "Br(g)": 0.19, "N2(g)": 0.0051}, "left_after_its_purge": {"N*": 7.4, "C2*": 6.5, "Br*": 0.67}}, {"dose": "(CH3)2NNH2", "gases_given_off_less_taken_up": {"H2(g)": 0.062, "(CH3)2NNH2(g)": -0.016, "N2(g)": 0.011, "Br2(g)": 0.0089}, "left_after_its_purge": {"N*": 7.4, "C2*": 6.5, "Br*": 0.65}}], "atoms_still_piling_up_in_each_cycle": {"C": 0.031}}, "simulated_window_up_to_400_°C": {"rev-vdW-DF2": "none", "r²SCAN+rVV10": "none", "optB88-vdW": "none", "RPBE": "none", "agreement": "No functional has one.", "rev-vdW-DF2, if every adsorbate crowds every other": "none", "rev-vdW-DF2, if a metal atom can join or leave the film with one halogen, as at a kink": "none"}}